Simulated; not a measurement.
{"formula": "Sr2CuAg3Sn4", "space_group": "P-4m2", "property": "optical response and colour of a metal", "method": {"name": "r²SCAN", "program": "dft", "known_error": "In our tests on 21 metals, its reflectance near 633 nm missed the measured one by 4 percentage points in the median, but by 19 to 28 in copper, TiN and AuAl₂, and in an earlier test by 38 in VN."}, "notes": ["The spectrum is that of independent particles, without local fields or spin–orbit coupling. The free electrons' damping isn't calculated, but taken as 0.1 eV. The transitions between bands are smeared by 0.1 eV, and their lifetimes, which would smooth peaks and dips, are left out.", "A reflectance is a flat surface's at normal incidence, and the colour is that of its mirror reflection in daylight. They and ε are means over polarisations. The film is free-standing and has that mean ε, and the sunlight is AM1.5G. The sphere is far smaller than the wavelength, and a value for a range is a mean over photon energy. The dip is the lowest clear local minimum from 390 to 750 nm, and its place is only rough.", "r²SCAN puts the filled d bands of Ag too high, so any transitions from them begin too low, in a true metal by some tenths of an eV.", "The lowest plasmon is taken as the first energy at which ε₁ rises through zero with an ε₂ under 2, or under 5 if that zero is sharp. The strongest peak of energy loss can lie far higher. Over 8 eV ε₁ often grazes zero, so the plasmon can be many eV wide, and another zero could have counted. Its energy hasn't been tested against measurement."], "structure": {"cell": {"a": 4.645, "c": 11.491}, "sites": [["Sr", "2g", 0, 0.5, 0.2369], ["Cu", "1a", 0, 0, 0], ["Ag", "1b", 0.5, 0.5, 0], ["Ag", "2g", 0, 0.5, 0.6432], ["Sn", "1c", 0.5, 0.5, 0.5], ["Sn", "1d", 0, 0, 0.5], ["Sn", "2g", 0, 0.5, 0.8792]], "relaxed_in": "r²SCAN", "starting_structure": "a calculated one from the Alexandria database"}, "values": {"unscreened_plasma_energy_of_free_electrons_eV": 5.37, "least_unscreened_plasma_energy_over_polarisations_eV": 4.6, "polarisation_of_plasmon_and_onset": "across c", "lowest_plasmon_eV": 11.7, "interband_onset_eV": null, "reflectance_percent": {"450 nm": 44, "550 nm": 37, "633 nm": 54, "650 nm": 58}, "permittivity_at_633_nm": {"ε1": -4.6, "ε2": 7.1}, "dip_in_reflectance": {"wavelength_nm": 520, "reflectance_percent": 33}, "interband_ε2": {"0.5 eV": 47, "0.75 eV": 28, "1 eV": 29, "1.25 eV": 17, "1.5 eV": 9.9, "2 eV": 6.8, "3 eV": 12, "5 eV": 4.7}, "plasmonic_quality_−ε1/ε2_at_633_nm": 0.66, "colour_CIELAB": {"L*": 70, "a*": 15, "b*": -2, "C*": 16}, "sunlight_absorbed_by_an_opaque_piece_percent": 37, "daylight_through_a_10_nm_film_percent": 50, "width_of_hyperbolic_range_eV": 0.0, "absorption_of_a_small_sphere_in_water_um2_per_um3": {"400 to 700 nm": 24, "700 to 1350 nm": 6.2}, "mean_interband_ε2_from_800_to_2500_nm": 24}, "ground_state": {"method": "r²SCAN", "program": "dft", "energy_above_hull_meV_per_atom": 39, "magnetic_order": "none"}, "notes_on_the_results": {"notes": ["The free electrons' plasma energy is 5.37 eV (5.7 across c and 4.6 along c). The plasmon is given for light polarised across c, where the crystal conducts best. That polarisation's ε₁ first rises through zero at 2.33 eV, but with an ε₂ of 6.8 that is too damped to count as a plasmon. The lowest zero that is sharp, or has little loss, is the plasmon at 11.70 eV.", "Up to 8 eV, the mean ε₂ of the transitions between bands has a local peak of 12 at 3.2 eV. For light polarised across c, the ε₂ of the transitions between bands is already over 1 at 0.3 eV, the lowest energy that is looked at, so no onset is given. A clear window, in which it stays under 1 just above the plasmon, is looked for only where the plasmon lies under 5 eV.", "At 633 nm, by axis, ε is −6.0 + 7.4i across c and −2.0 + 6.4i along c. Depending on the polarisation, it reflects 60% across c and 43% along c, a contrast of 17 points.", "Between 0.5 and 5 eV, a small sphere of it in water absorbs with its most prominent peak at 2.20 eV, where its cross-section for each volume is 31 μm² per μm³ and ε is −3.1 + 6.6i for the polarisation that absorbs most. By 5 eV that cross-section has risen further, to 112. The sphere's plasmon needs ε₁ near −3.5 and a small ε₂.", "From 2.66 eV to 3.26 eV, ε₁ is negative for one polarisation and positive for another, and that is the widest of several such stretches. But to count as hyperbolic it has to be larger in size than ε₂ in both, and no such range is 0.05 eV wide. Within that stretch it comes nearest at 3.00 eV, where ε is −1.2 + 11i across c and 3.1 + 13i along c."]}, "run_times": {"this_property": ["r²SCAN single point with independent-particle optics (10 atoms, 256 k-points, 128-point k-mesh for the optics, 157 bands, k·p interpolation between the k-points): 99 s on 4 vCPUs (AMD EPYC)."]}}